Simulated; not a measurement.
{"formula": "Y3Al5O12", "space_group": "Ia-3d", "property": "a dopant's or impurity's charge states, levels and formation energy", "of": {"defect": "Cr on Y's site"}, "series": ["Guests on Y's site in Y3Al5O12 (Ia-3d)", "Cr on Y's site in different crystals"], "results": {"r²SCAN": {"method": {"name": "r²SCAN supercell at one k-point, searched from several starting structures in PBEsol, with more supplied afterwards, corrected for its size, and set against HSE06's band edges, with the energies of the states that are stable or nearly so from a larger supercell of 160 atoms", "program": "VASP 6.6.1 for the supercells and the alignment of the band edges, and our DFT code for the host's permittivities, gap in HSE06 and competing phases, with our own scripts for the search, the relaxations and the size correction", "known_error": "As it's run here, against 45 measured levels of 3d metals on a site (19 in Si or Ge), this method was 0.21 eV off on average, or 17% of the gap (101% at worst), and mostly too high, where guessing mid-gap is 24% off. Any that it didn't find in the gap (8) count as at its edge. That missed our pass mark, since it often mistook the change from one guest to another. As it's run here, 30 levels of 3d metals were 0.19 eV from measured ones on average, or 22% of their mean depth, and mostly too high. Any that it didn't find in the gap (1) count as at its edge. The tests of the method as it's run here weren't blind: the calculation, and our rules for which values count, were refined after results on those cases had been seen, though nothing was fitted to them. With earlier builds and no larger supercell, a blind test passed our mark on 28 levels of Ti to Cu, nearly all in tetrahedral semiconductors, whose depths were 0.18 eV from measured ones on average (21% of the mean depth), though both in gaps of over 3.5 eV were 0.8 eV too high. Formation energies were checked only for 8 interstitial 3d metals in Si, and were 0.43 eV (16%) from measured ones on average, and mostly too low.", "formation_energies": "They are VASP's, all lowered by 0.04 eV, which is our DFT code's difference from it on single points at a charge of 0, each with its own elements. That is because VASP's PAW files here are lighter."}, "values": {"host_band_gap_in_HSE06_eV": 6.25, "stable_charges": [2, 1, 0, -1], "further_charges_may_be_stable": true, "transition_levels": [{"charges": "+2/+1", "above_valence_band_eV": 0.57, "below_conduction_band_eV": 5.69}, {"charges": "+1/0", "above_valence_band_eV": 1.7, "below_conduction_band_eV": 4.55}, {"charges": "0/-1", "above_valence_band_eV": 4.26, "below_conduction_band_eV": 1.99}], "formation_energy_with_fermi_level_at_valence_band_top_eV": {"+2": -0.55, "+1": 0.01, "0": 1.72, "-1": 5.98, "-2": 12.33}, "formation_energy_with_fermi_level_in_mid_gap_eV": 1.72, "growth_for_these_energies": {"favours_the_defect": "most", "chemical_potentials_from_elements_at_0_K_eV": {"Cr": 0.0, "Y": -3.94}, "in_equilibrium_with": ["solid Cr₂O₃ from the Materials Project", "solid Al₂O₃ from the Materials Project"]}, "unpaired_electrons": {"+2": 1, "+1": 2, "0": 3, "-1": 4}, "capture_of_a_carrier": {"charge_before": -1, "captures": "hole", "zero_phonon_line_eV": 4.26, "relaxation_energy_eV": 1.46, "mean_phonon_energy_meV": null, "huang_rhys_factor": null, "classical_barrier_to_nonradiative_capture_eV": null, "emission_peak_if_radiative_eV": 2.8, "emission_width_at_300_K_eV": null}}, "bader_charges": {"method": "Bader's partition of r²SCAN's density in our DFT code, on VASP's structures and spins, in units of e. They are usually much smaller than formal charges.", "by_the_cell's_charge": {"+3": {"guest": 2.17, "atom_that_it_replaces": 2.25, "nearest_neighbours": [{"element": "O", "count": 6, "mean_charge": -1.37, "in_the_perfect_crystal": -1.64}]}, "+2": {"guest": 2.14, "atom_that_it_replaces": 2.25, "nearest_neighbours": [{"element": "O", "count": 6, "mean_charge": -1.4, "in_the_perfect_crystal": -1.64}]}, "+1": {"guest": 2.05, "atom_that_it_replaces": 2.25, "nearest_neighbours": [{"element": "O", "count": 6, "mean_charge": -1.49, "in_the_perfect_crystal": -1.64}]}, "0": {"guest": 1.85, "atom_that_it_replaces": 2.25, "nearest_neighbours": [{"element": "O", "count": 6, "mean_charge": -1.57, "in_the_perfect_crystal": -1.64}]}, "−1": {"guest": 1.48, "atom_that_it_replaces": 2.25, "nearest_neighbours": [{"element": "O", "count": 8, "mean_charge": -1.64, "in_the_perfect_crystal": -1.64}]}}}, "second_code": {"method": "Our DFT code repeated the stable states in r²SCAN as single points on VASP's structures and spins, with its own PAW files and its own energies of the elements. It then searched each for a lower electronic state, with the spin free and the atoms held. The structures, the band edges, any change in a larger supercell and any hydrogen-like estimate are taken from the first calculation, so those aren't checked.", "levels_above_valence_band": {"(+2/+1)": {"VASP_eV": 0.57, "dft_eV": 0.58, "difference_as_percent_of_the_gap": 0.2}, "(+1/0)": {"VASP_eV": 1.7, "dft_eV": 1.7, "difference_as_percent_of_the_gap": 0.0}, "(0/−1)": {"VASP_eV": 4.26, "dft_eV": 4.28, "difference_as_percent_of_the_gap": 0.3}}, "formation_energy_from_the_elements_in_mid_gap": {"VASP_eV": 5.71, "dft_eV": 5.66, "difference_as_percent": -0.8}, "search_by_charge": {"+3": "It found no state more than 0.05 eV lower.", "+2": "It found no state more than 0.05 eV lower.", "+1": "It found no state more than 0.05 eV lower.", "0": "It found no state more than 0.05 eV lower.", "−1": "It found no state more than 0.05 eV lower."}}}, "HSE06": {"method": {"name": "HSE06 supercell at one k-point, with the atoms relaxed from where r²SCAN left them after a search in PBEsol, and also from where the other hybrid did, and from the structures that were supplied afterwards, and corrected for its size, with r²SCAN's changes of energy in a larger supercell of 160 atoms", "program": "Our DFT code, after the semilocal runs in VASP 6.6.1, with our own scripts for the search, the relaxations and the size correction", "known_error": "As it's run here, against 45 measured levels of 3d metals on a site (19 in Si or Ge), this method was 0.18 eV off on average, or 16% of the gap (101% at worst), where guessing mid-gap is 24% off. Any that it didn't find in the gap (7) count as at its edge. That missed our pass mark, since it often mistook the change from one guest to another. As it's run here, 30 levels of 3d metals were 0.18 eV from measured ones on average, or 21% of their mean depth. Any that it didn't find in the gap (5) count as at its edge. The tests of the method as it's run here weren't blind: the calculation, and our rules for which values count, were refined after results on those cases had been seen, though nothing was fitted to them."}, "values": {"host_band_gap_eV": 6.28, "stable_charges": [2, 1, 0, -1], "transition_levels": [{"charges": "+2/+1", "above_valence_band_eV": 0.5, "below_conduction_band_eV": 5.79}, {"charges": "+1/0", "above_valence_band_eV": 1.2, "below_conduction_band_eV": 5.08}, {"charges": "0/-1", "above_valence_band_eV": 3.84, "below_conduction_band_eV": 2.44}], "capture_of_a_carrier": {"charge_before": -1, "captures": "hole", "zero_phonon_line_eV": 3.84, "relaxation_energy_eV": 1.64, "mean_phonon_energy_meV": null, "huang_rhys_factor": null, "classical_barrier_to_nonradiative_capture_eV": null, "emission_peak_if_radiative_eV": 2.2, "emission_width_at_300_K_eV": null}}}, "DD-RSH-CAM": {"method": {"name": "DD-RSH-CAM supercell at one k-point, with the atoms relaxed from where r²SCAN left them after a search in PBEsol, and also from where the other hybrid did, and from the structures that were supplied afterwards, and corrected for its size, with r²SCAN's changes of energy in a larger supercell of 160 atoms", "program": "Our DFT code, after the semilocal runs in VASP 6.6.1, with our own scripts for the search, the relaxations and the size correction", "known_error": "As it's run here, against 42 measured levels of 3d metals on a site (19 in Si or Ge), this method was 0.23 eV off on average, or 19% of the gap (89% at worst), where guessing mid-gap is 24% off. Any that it didn't find in the gap (7) count as at its edge. That missed our pass mark, since it often mistook the change from one guest to another. It gave no value for 3 more. As it's run here, 27 levels of 3d metals were 0.44 eV from measured ones on average, or 51% of their mean depth. We count that as a miss. Any that it didn't find in the gap (7) count as at its edge. It gave no value for 3 more, which may be the harder ones. The tests of the method as it's run here weren't blind: the calculation, and our rules for which values count, were refined after results on those cases had been seen, though nothing was fitted to them."}, "values": {"host_band_gap_eV": 8.08, "stable_charges": [3, 0, -1, -2, -3], "further_charges_may_be_stable": true, "transition_levels": [{"charges": "+3/0", "above_valence_band_eV": 1.67, "below_conduction_band_eV": 6.41}, {"charges": "0/-1", "above_valence_band_eV": 4.73, "below_conduction_band_eV": 3.35}, {"charges": "-1/-2", "above_valence_band_eV": 7.94, "below_conduction_band_eV": 0.14}, {"charges": "-2/-3", "above_valence_band_eV": 8.04, "below_conduction_band_eV": 0.04}], "capture_of_a_carrier": {"charge_before": -1, "captures": "hole", "zero_phonon_line_eV": 4.73, "relaxation_energy_eV": 1.89, "mean_phonon_energy_meV": null, "huang_rhys_factor": null, "classical_barrier_to_nonradiative_capture_eV": null, "emission_peak_if_radiative_eV": 2.84, "emission_width_at_300_K_eV": null}}}}, "formation_energy_from_the_elements_in_mid_gap": {"about": "The guest comes from its element at 0 K, and any atom that it replaces returns to its own, so no compound limits their chemical potentials. The Fermi level is in the middle of HSE06's gap, and each method has its own lowest charge there. The elements have r²SCAN's structures and magnetic orders in each method, but for weak moments and moves worth under 0.05 eV, and any change that r²SCAN found in a larger supercell is added in each. Unless it's noted otherwise, the r²SCAN and rev-vdW-DF2 values are VASP's, shifted by our DFT code's difference from it on single points in r²SCAN. The HSE06 value comes from the same code and supercells as its levels, with no dispersion forces. The rev-vdW-DF2 value comes from single points in VASP on r²SCAN's structures and spins, at each charge within 0.5 eV of the lowest in r²SCAN. HSE06's and rev-vdW-DF2's formation energies haven't been checked against measurements. HSE06's value rests on elemental Cr and Y, and a hybrid is poorly suited to a magnetic metal.", "r²SCAN": {"program": "VASP, shifted towards our DFT code", "charge": 0, "energy_eV": 5.66}, "HSE06": {"program": "our DFT code", "charge": 0, "energy_eV": 5.42, "by_charge_with_fermi_level_at_valence_band_top_eV": {"+2": 3.73, "+1": 4.22, "0": 5.42, "−1": 9.26}}, "rev-vdW-DF2": {"program": "VASP, shifted towards our DFT code", "charge": 0, "energy_eV": 6.09}, "agreement": {"on_the_sign": "they agree", "spread_eV": 0.67, "spread_as_percent_of_the_mean_size": 12}}, "explaining_quantities": {"about": "These are for the first supercell, and the charges that came out stable, except those whose energy is only an estimate. Each functional relaxes from the last one's structure, and stops once it's predicted to gain under 8 meV more (16 in r²SCAN, after its first step), so distances may be a few hundredths of an Å off its own minimum, or still the last one's. One k-point can split bonds that should be equal, by as much as 6% for a soft centre in a narrow gap, and so a splitting of that size doesn't show a real distortion. A guest's move off its site may be false too. Orbitals are Kohn–Sham ones at the supercell's one k-point, which misses the band edges, and count from that functional's own valence-band top with no correction for the cell's charge, so they aren't transition levels. The nearest atoms needn't all be bonded.", "host_band_edges_on_r²SCAN's_structure_with_the_mean_potentials_aligned": {"r²SCAN": {"valence_band_top_eV": 0.0, "conduction_band_bottom_eV": 5.12}, "HSE06": {"valence_band_top_eV": -0.83, "conduction_band_bottom_eV": 5.42}}, "host_static_permittivity_in_r²SCAN_principal_values": [11.2, 11.2, 11.2], "r²SCAN": {"moments_and_shares": "within VASP's atomic spheres", "nearest_atoms_of_the_replaced_atom_Å": {"O": [2.31, 2.31, 2.31, 2.31, 2.44, 2.44, 2.44, 2.44]}, "by_charge": {"+3": {"is_settled": false, "nearest_atoms_Å": {"O": [1.78, 1.89, 1.89, 2.11, 2.14], "Al": [2.95, 2.96]}, "guest_off_its_site_Å": 0.6, "largest_move_of_a_host_atom_Å": 0.68, "the_cell's_moment_μB": 2, "moment_on_the_guest_μB": 1.27, "highest_filled_orbital": {"eV": -0.06, "percent_on_the_guest": 0}, "lowest_empty_orbital": {"eV": 0.16, "percent_on_the_guest": 0}}, "+2": {"nearest_atoms_Å": {"O": [1.81, 1.89, 1.92, 1.93, 2.15, 2.19], "Al": [2.95, 2.96]}, "guest_off_its_site_Å": 0.56, "largest_move_of_a_host_atom_Å": 0.64, "the_cell's_moment_μB": 1, "moment_on_the_guest_μB": 1.48, "highest_filled_orbital": {"eV": 0.07, "percent_on_the_guest": 6}, "lowest_empty_orbital": {"eV": 0.25, "percent_on_the_guest": 50}}, "+1": {"no_atom_moved_in_this_functional": true, "nearest_atoms_Å": {"O": [2.0, 2.0, 2.05, 2.05, 2.08, 2.1], "Al": [2.93, 2.94]}, "guest_off_its_site_Å": 0.44, "largest_move_of_a_host_atom_Å": 0.36, "the_cell's_moment_μB": 2, "moment_on_the_guest_μB": 2.06, "highest_filled_orbital": {"eV": 0.13, "percent_on_the_guest": 5}, "lowest_empty_orbital": {"eV": 1.24, "percent_on_the_guest": 71}}, "0": {"no_atom_moved_in_this_functional": true, "nearest_atoms_Å": {"O": [2.0, 2.01, 2.06, 2.06, 2.31, 2.32], "Al": [2.95, 2.96]}, "guest_off_its_site_Å": 0.55, "largest_move_of_a_host_atom_Å": 0.22, "the_cell's_moment_μB": 3, "moment_on_the_guest_μB": 2.7, "highest_filled_orbital": {"eV": 0.91, "percent_on_the_guest": 70}, "lowest_empty_orbital": {"eV": 3.33, "percent_on_the_guest": 78}}, "-1": {"no_atom_moved_in_this_functional": true, "nearest_atoms_Å": {"O": [2.19, 2.19, 2.2, 2.21, 2.58, 2.59, 2.6, 2.6]}, "guest_off_its_site_Å": 0.01, "largest_move_of_a_host_atom_Å": 0.15, "the_cell's_moment_μB": 4, "moment_on_the_guest_μB": 3.43, "highest_filled_orbital": {"eV": 3.35, "percent_on_the_guest": 88}, "lowest_empty_orbital": {"eV": 4.78, "percent_on_the_guest": 84}}}}, "HSE06": {"moments_and_shares": "Hirshfeld's and Voronoi's, in our DFT code", "nearest_atoms_of_the_replaced_atom_Å": {"O": [2.3, 2.3, 2.31, 2.31, 2.44, 2.44, 2.44, 2.44]}, "by_charge": {"+2": {"nearest_atoms_Å": {"O": [1.91, 1.92, 1.94, 2.12, 2.31], "Al": [2.93, 2.97]}, "guest_off_its_site_Å": 0.59, "largest_move_of_a_host_atom_Å": 0.53, "the_cell's_moment_μB": 1, "moment_on_the_guest_μB": 2.06, "highest_filled_orbital": {"eV": -0.04, "percent_on_the_guest": 1}, "lowest_empty_orbital": {"eV": 1.85, "percent_on_the_guest": 1}}, "+1": {"nearest_atoms_Å": {"O": [1.96, 1.96, 2.02, 2.02, 2.05, 2.07], "Al": [2.93, 2.93]}, "guest_off_its_site_Å": 0.49, "largest_move_of_a_host_atom_Å": 0.4, "the_cell's_moment_μB": 2, "moment_on_the_guest_μB": 2.09, "highest_filled_orbital": {"eV": 0.13, "percent_on_the_guest": 0}, "lowest_empty_orbital": {"eV": 2.69, "percent_on_the_guest": 69}}, "0": {"nearest_atoms_Å": {"O": [1.98, 1.99, 2.04, 2.05, 2.3, 2.31], "Al": [2.95, 2.96]}, "guest_off_its_site_Å": 0.56, "largest_move_of_a_host_atom_Å": 0.23, "the_cell's_moment_μB": 3, "moment_on_the_guest_μB": 2.84, "highest_filled_orbital": {"eV": 0.48, "percent_on_the_guest": 40}, "lowest_empty_orbital": {"eV": 4.91, "percent_on_the_guest": 72}}, "-1": {"nearest_atoms_Å": {"O": [2.19, 2.2, 2.2, 2.21, 2.58, 2.58, 2.6, 2.6]}, "guest_off_its_site_Å": 0.01, "largest_move_of_a_host_atom_Å": 0.15, "the_cell's_moment_μB": 4, "moment_on_the_guest_μB": 3.69, "highest_filled_orbital": {"eV": 2.63, "percent_on_the_guest": 77}, "lowest_empty_orbital": {"eV": 6.56, "percent_on_the_guest": 24}}}}, "DD-RSH-CAM": {"moments_and_shares": "Hirshfeld's and Voronoi's, in our DFT code", "nearest_atoms_of_the_replaced_atom_Å": {"O": [2.3, 2.3, 2.3, 2.3, 2.46, 2.46, 2.46, 2.46]}, "by_charge": {"+3": {"nearest_atoms_Å": {"O": [1.96, 1.98, 2.04, 2.1, 2.85], "Al": [2.72, 3.0]}, "guest_off_its_site_Å": 0.68, "largest_move_of_a_host_atom_Å": 0.35, "the_cell's_moment_μB": 2, "moment_on_the_guest_μB": 2.83, "highest_filled_orbital": {"eV": -0.05, "percent_on_the_guest": 1}, "lowest_empty_orbital": {"eV": 4.15, "percent_on_the_guest": 0}}, "0": {"nearest_atoms_Å": {"O": [1.97, 1.97, 2.03, 2.03, 2.31, 2.32], "Al": [2.95, 2.96]}, "guest_off_its_site_Å": 0.58, "largest_move_of_a_host_atom_Å": 0.24, "the_cell's_moment_μB": 3, "moment_on_the_guest_μB": 2.86, "highest_filled_orbital": {"eV": 0.2, "percent_on_the_guest": 0}, "lowest_empty_orbital": {"eV": 7.48, "percent_on_the_guest": 72}}, "-1": {"nearest_atoms_Å": {"O": [2.2, 2.21, 2.21, 2.22, 2.6, 2.6, 2.62, 2.62]}, "guest_off_its_site_Å": 0.01, "largest_move_of_a_host_atom_Å": 0.15, "the_cell's_moment_μB": 4, "moment_on_the_guest_μB": 3.73, "highest_filled_orbital": {"eV": 1.82, "percent_on_the_guest": 67}, "lowest_empty_orbital": {"eV": 8.4, "percent_on_the_guest": 0}}, "-2": {"nearest_atoms_Å": {"O": [2.4, 2.4, 2.41, 2.41, 2.61, 2.61, 2.64, 2.64], "Al": [2.95, 2.95]}, "guest_off_its_site_Å": 0.02, "largest_move_of_a_host_atom_Å": 0.17, "the_cell's_moment_μB": 5, "moment_on_the_guest_μB": 4.48, "highest_filled_orbital": {"eV": 4.95, "percent_on_the_guest": 83}, "lowest_empty_orbital": {"eV": 8.43, "percent_on_the_guest": 0}}, "-3": {"nearest_atoms_Å": {"O": [2.35, 2.39, 2.41, 2.44, 2.52, 2.57, 2.68, 2.74], "Al": [2.93]}, "guest_off_its_site_Å": 0.11, "largest_move_of_a_host_atom_Å": 0.18, "the_cell's_moment_μB": 4, "moment_on_the_guest_μB": 4.48, "highest_filled_orbital": {"eV": 6.12, "percent_on_the_guest": 0}, "lowest_empty_orbital": {"eV": 8.58, "percent_on_the_guest": 1}}}}}, "structure": {"host": {"relaxed_in": "r²SCAN", "relaxed_by": "our DFT code", "cell": {"a": 12.01}, "sites": [["Y", "24c", 0.125, 0, 0.25], ["Al", "16a", 0, 0, 0], ["Al", "24d", 0.375, 0, 0.25], ["O", "96h", 0.0307, 0.0504, 0.649]], "starting_structure": "a measured one from the Crystallography Open Database"}, "defect_in_r²SCAN": {"supercell_vectors_Å": [[6.005, 6.005, -6.005], [6.005, 6.005, 6.005], [6.005, -6.005, -6.005]], "the_16_nearest_atoms_from_the_guest_by_charge_Å": {"+3, not settled": [["O", 1.34, 1.17, -0.06], ["O", -1.57, 0.8, -0.7], ["O", 0.25, -0.17, -1.87], ["O", -0.27, -1.88, -0.03], ["O", -1.47, -0.22, 1.5], ["O", 1.65, -0.88, 1.05], ["Al", -2.88, 0.36, 0.5], ["Al", 2.9, 0.28, 0.52], ["Al", -1.53, 0.34, -2.62], ["O", -0.27, 2.98, 0.88], ["Al", 1.54, -2.68, 0.47], ["O", 0.28, 0.8, 3.08], ["Al", 1.56, -1.21, -2.55], ["Al", -1.55, -2.64, -1.1], ["O", -2.14, -1.42, -2.22], ["O", 2.14, -2.3, -1.31]], "+2": [["O", -1.38, 0.13, -1.16], ["O", 1.58, 0.71, -0.76], ["O", 0.28, 0.06, 1.89], ["O", -0.25, 1.9, 0.17], ["O", -1.67, -0.99, 0.91], ["O", 1.57, -1.51, 0.27], ["Al", -2.9, -0.47, -0.26], ["Al", 2.9, -0.47, -0.32], ["Al", 1.53, 2.64, -0.32], ["O", -0.31, -2.97, -0.72], ["O", 0.3, -0.8, -2.97], ["Al", -1.54, -0.43, 2.7], ["Al", -1.55, 2.59, 1.22], ["Al", 1.55, 1.13, 2.65], ["O", 2.15, 2.25, 1.44], ["O", -2.14, 1.36, 2.32]], "+1": [["O", -0.28, -1.97, -0.17], ["O", 0.26, -0.17, -1.98], ["O", 1.65, -0.87, 0.84], ["O", -1.67, 0.83, -0.86], ["O", 1.56, 1.34, -0.31], ["O", -1.58, -0.31, 1.35], ["Al", 2.9, 0.31, 0.31], ["Al", -2.91, 0.31, 0.31], ["O", 0.3, 0.69, 2.85], ["O", -0.32, 2.86, 0.69], ["Al", 1.51, -2.71, 0.3], ["Al", -1.52, 0.3, -2.71], ["Al", 1.53, -1.24, -2.69], ["Al", -1.54, -2.69, -1.24], ["O", 2.13, -2.36, -1.47], ["O", -2.14, -1.47, -2.35]], "0": [["O", 0.3, -0.07, -1.98], ["O", -0.31, -1.98, -0.07], ["O", 1.68, -0.8, 0.88], ["O", -1.69, 0.88, -0.79], ["O", 1.69, 1.56, -0.24], ["O", -1.7, -0.25, 1.56], ["Al", 2.9, 0.41, 0.37], ["Al", -2.9, 0.37, 0.42], ["Al", -1.51, 0.37, -2.63], ["Al", 1.5, -2.64, 0.37], ["O", 0.3, 0.76, 2.97], ["O", -0.31, 2.97, 0.77], ["Al", 1.54, -1.16, -2.64], ["Al", -1.55, -2.64, -1.15], ["O", 2.12, -2.27, -1.41], ["O", -2.13, -1.41, -2.27]], "-1": [["O", 1.74, -1.17, 0.62], ["O", 1.74, 1.19, -0.61], ["O", -1.76, 0.63, -1.18], ["O", -1.76, -0.61, 1.19], ["O", -0.3, -2.53, -0.38], ["O", 0.28, -0.38, -2.54], ["O", -0.3, 2.55, 0.4], ["O", 0.28, 0.4, 2.56], ["Al", 2.91, 0.01, 0.01], ["Al", -2.92, 0.01, 0.01], ["Al", 1.46, -2.98, 0.0], ["Al", -1.48, 0.0, -2.98], ["Al", 1.46, 3.0, 0.02], ["Al", -1.48, 0.02, 2.99], ["Y", 1.47, 1.49, -2.98], ["Y", 1.46, -1.47, 2.99]]}}}, "notes": {"on all the methods": ["Charges from +3 to −3 were calculated, in a supercell of 80 atoms whose images lie 10.4 Å apart. There, at one mean-value k-point, away from Γ, VASP relaxed 90 defect structures with PBEsol, and then, with r²SCAN, the best at each charge that the defect held. A relaxation stops, often at its first step in the second functional, once it is predicted to gain under 4 meV more in the first or 8 meV in the second (16 after its first step), and that gain is counted. One that runs out of steps may have up to 50 meV left. The size correction (after Kumagai and Oba) uses a static permittivity of 11.2. Of the structures in PBEsol, 20 began from random distortions, at charges of +2, +1, 0, −1 and −2. Where PBEsol left other forms near the best there, the lowest few were relaxed in r²SCAN too. Last, twelve in PBEsol began from the best structure of a nearby charge, which led to a lower state at a charge of +3. That stage, with its finds carried to nearby charges, lowered the first supercell's own state by 0.90 eV at +3. Since the first supercell's size can decide between close structures, one more of them, at a charge of −1, was relaxed in r²SCAN in a larger one too. No clearly lower state came of that. After all that, one more structure was supplied, since other runs of ours suggested a lower state or a further stable charge. At +3 there was one from an earlier pass of this study, which the present one had replaced or dropped. That one was relaxed in r²SCAN in the first supercell and, if it was sound there, in the larger one, which decides. At +3 it came to no usable end in r²SCAN.", "Only the nearest neighbours are listed, so longer bonds may be left out.", "Every value leaves out spin–orbit coupling, which in r²SCAN hardly changes the host's gap.", "The host was relaxed with its symmetry kept. On a coarser k-mesh that both codes took, VASP's gap with the supercell's PAW files differs from our DFT code's in HSE06 by +0.012 eV (+0.2%).", "DD-RSH-CAM's share of exact exchange comes from the electronic permittivity in r²SCAN, and wasn't made self-consistent. Fitted to the screening in the random-phase approximation on r²SCAN's bands, its inverse range is 1.45 Å⁻¹.", "The search can still miss a lower structure. In 91 settled defects of a random sample, twelve further random starting structures at each charge that they held lowered the least energy at some Fermi level by over 0.1 eV in 11, in r²SCAN's first supercell. The median of those falls was 0.4 eV (17% of the gap), and the largest 1.9 eV. Counting unstable charges too, 27 of 424 states fell by over 0.1 eV. This record's values include no such further random structures.", "To scale any error here, 0.1 eV is 1.6% of this crystal's gap in HSE06. The tests and other runs of ours that the methods' notes cite mostly used earlier builds of the programs."], "on r²SCAN": ["At a charge of −3, HSE06's search found another spin lower, by up to 2.97 eV. That may not have been run or counted in r²SCAN, so its energy there may be too high, and a level wrong or missing.", "Aligned by the mean electrostatic potential, HSE06's valence-band top lies 0.83 eV below r²SCAN's, and its conduction-band bottom 0.31 eV above r²SCAN's, whose gap is 5.12 eV with the supercell's settings. Unless it is said below, a deep level stays put while those edges move, so its depth changes by that edge's shift.", "With r²SCAN, VASP also relaxed the states that are stable or nearly so in a larger supercell, of 160 atoms whose images lie 12.0 Å apart, and corrected them likewise. That changed their energies by −0.16 eV at +3, −0.17 eV at +2, −0.04 eV at +1, −0.01 eV at 0 and 0.00 eV at −1. One more state was run in that cell, but at a charge of −2, not every run there finished and came to rest, so its energy is less sure. The results include those changes, while the structures and the relaxation that follows a capture are the first cell's. Any other charge takes the change of the nearest one that was repeated. Counting from the valence-band top, the first cell alone gave (+3/+2) at 0.16 eV; (+2/+1) at 0.44 eV; (+1/0) at 1.68 eV; (0/−1) at 4.25 eV. Not all of that is settled. A still larger cell might move (+2/+1) by up to as much again, either way.", "It isn't clear whether one of its orbitals shifts with a band edge from r²SCAN to HSE06, which leaves its level (+3/+2) unsettled.", "At a charge of +3, with two unpaired electrons and 54% of the atoms' spin on one Cr, it has 6 O at 1.78 to 2.14 Å, where Y had 8 O at 2.31 to 2.44 Å (of which 2 O are now 3.12 to 3.20 Å away), and lies 0.6 Å off the site. At a charge of +2, with one unpaired electron and 72% of the atoms' spin on one Cr, it has 6 O at 1.81 to 2.19 Å, where Y had 8 O at 2.31 to 2.44 Å (of which 2 O are now 3.08 Å away), and lies 0.6 Å off the site. At a charge of +1, with two unpaired electrons and 88% of the atoms' spin on one Cr, it has 6 O at 2.00 to 2.10 Å, where Y had 8 O at 2.31 to 2.44 Å (of which 2 O are now 2.95 Å away), and lies 0.4 Å off the site. At a charge of 0, with three unpaired electrons and 98% of the atoms' spin on one Cr, it has 6 O at 2.00 to 2.32 Å, where Y had 8 O at 2.31 to 2.44 Å (of which 2 O are now 3.08 Å away), and lies 0.5 Å off the site. At a charge of −1, with four unpaired electrons and 97% of the atoms' spin on one Cr, it has 8 O at 2.19 to 2.60 Å, where Y had 8 O at 2.31 to 2.44 Å.", "At a charge of −1 the defect can capture a hole from the valence-band top, which frees 4.26 eV. The atoms then move, by 4.2 amu^½ Å in mass-weighted distance, and give 1.46 eV to phonons, so the emission peaks at 2.80 eV. Of that relaxation, 0.42 eV is the correction for the cell's size, mostly for the ions' polarisation beyond it. The motion and its forces are only those within the cell. Any error in HSE06's gap passes into these energies. So this capture's relaxation probably includes a step from one well to another, which one pair of parabolas doesn't describe, and no phonon energy, Huang–Rhys factor, barrier or width is given. This isn't the light of a transition within Cr's own d or f shells, which wasn't calculated. The hole is taken from its band's edge, though by this method it first traps itself in this crystal, by 0.66 eV, which would lower the zero-phonon line by as much. In our tests of an earlier version of this method in GaN, emission peaks were 0.15 to 0.9 eV too low, or 4 to 26% of its gap.", "At a charge of +1, −1 and −3 at least one starting structure didn't settle, or moved atoms too far out for this cell, and is left out. Where Cr has a partly filled d or f shell, its levels are less sure, since r²SCAN misplaces such a shell.", "The energy at a charge of +3 turns on whether one of its orbitals shifts with a band edge from r²SCAN to HSE06, so neither that nor its levels are settled. Whether a charge more positive than +2 is stable isn't known, since that turns on an energy that this method can't give.", "These numbers aren't settled, and are only for information. With the Fermi level at the valence-band top, the formation energy came out at −0.70 eV at a charge of +3. Counted from the valence-band top, the runs put the level (+3/+2) at 0.15 eV.", "No formation energy is given at a charge of −3, where the spin that lay lowest in PBEsol had some of its charge in a band, so that the one that was kept may be an excited state.", "O₂ is taken as no richer than at 1000 K and 1 bar, and all else is at 0 K. With the Fermi level less than 0.28 eV above the valence-band top, or less than 0.28 eV below the conduction-band bottom, its energy is below zero, so it would form until it had pushed the Fermi level back.", "The level (+2/+1) lies inside r²SCAN's own valence band, and would leave the gap if it moved with that edge to HSE06's. By this method, the last hole at a charge of +2 is bound hardly more deeply, if at all, than one that traps itself in the perfect crystal, which gains 0.66 eV with its self-interaction avoided. So it may belong or pass to the host, and that charge may not be stable. HSE06 often makes so wide a gap too narrow, by a few tenths of an eV or, in the widest, by over 2 eV, so levels may lie further from one edge or both than is given, and one just inside the true gap may be missed. The edges' error also passes into the formation energies of charged states, and of those with a shallow or localised carrier.", "The chemical potentials rest on energies at 0 K in r²SCAN, by our DFT code, of the elements, the host and any competing phases, each relaxed within its symmetry and searched for lower magnetic states in small cells. Those phases were picked from lists of known and predicted crystals by earlier calculations and learned potentials' estimates, so one may have been missed. Unmeasured cells that seem to be only the host with a little of the guest weren't counted.", "The formation energy depends only on the difference between the two chemical potentials, and other pairs may give the same."], "on HSE06": ["Our DFT code then relaxed the perfect cell and 13 of the defect's structures in HSE06, on the same lattice. The perfect cell's atoms moved by up to 0.01 Å, which gained 0.02 eV, and the defect's structures were given the same moves beforehand. The valence-band top and the gap of 6.28 eV are HSE06's by our DFT code for the crystal's own cell, whose atoms were relaxed likewise, but on a k-mesh and with its symmetry kept. That widened the gap by 0.03 eV.", "At each structure's end our DFT code searched for a lower electronic state, with the net spin free. The atoms were held in that search, so it can miss a state that is lower only once they have moved. At a charge of −3 the state that counts is that search's, with four unpaired electrons, and lies 2.97 eV below the state with no net spin from which the search began, which is part of its gain on relaxing.", "At a charge of +3 the defect was also relaxed from the structure and spin that it has in DD-RSH-CAM, which gave a lower state than it had until then. At a charge of +2 the defect was also relaxed from the structure and spin that it has in DD-RSH-CAM, which gave the state that counts, whose gain on relaxing is from there. At a charge of −3 the defect was also relaxed from the structure and spin that it has in DD-RSH-CAM, which gave no clearly lower state that it holds tightly. Last, this hybrid relaxed the defect straight from each supplied structure. At +3 that gave the state that counts, whose gain on relaxing is from there.", "With r²SCAN, VASP also relaxed the states that are stable or nearly so in a larger supercell, of 160 atoms whose images lie 12.0 Å apart, and corrected them likewise. That changed their energies by −0.16 eV at +3, −0.17 eV at +2, −0.04 eV at +1, −0.01 eV at 0 and 0.00 eV at −1. One more state was run in that cell, but at a charge of −2, not every run there finished and came to rest, so its energy is less sure. HSE06 wasn't run in that cell, and its energies at those charges are given the same changes. A still larger cell might move a level by up to as much again, either way. Any other charge takes the change of the nearest one that was repeated.", "As the Fermi level rises through the gap, the defect's charge goes from +2 to +1, then 0, then −1. (+2/+1) lies 0.50 eV above the valence-band top and 5.79 eV below the conduction-band bottom. (+1/0) lies 1.20 eV above the valence-band top and 5.08 eV below the conduction-band bottom. (0/−1) lies 3.84 eV above the valence-band top and 2.44 eV below the conduction-band bottom.", "Counting from the valence-band top, the study from r²SCAN's energies, in HSE06's gap of 6.25 eV on r²SCAN's structure, has (+3/+2) at 0.15 eV; (+2/+1) at 0.57 eV; (+1/0) at 1.70 eV; (0/−1) at 4.26 eV. Not all of that study's levels are settled.", "At a charge of +2, with one unpaired electron and 65% of the atoms' spin on one Cr, it has 6 O at 1.90 to 2.31 Å, where Y had 8 O at 2.30 to 2.44 Å (of which 2 O are now 3.04 to 3.32 Å away), and lies 0.6 Å off the site. At a charge of +1, with two unpaired electrons and 93% of the atoms' spin on one Cr, it has 6 O at 1.96 to 2.07 Å, where Y had 8 O at 2.30 to 2.44 Å (of which 2 O are now 3.00 Å away), and lies 0.5 Å off the site. At a charge of 0, with three unpaired electrons and 95% of the atoms' spin on one Cr, it has 6 O at 1.98 to 2.31 Å, where Y had 8 O at 2.30 to 2.44 Å (of which 2 O are now 3.08 Å away), and lies 0.6 Å off the site. At a charge of −1, with four unpaired electrons and 92% of the atoms' spin on one Cr, it has 8 O at 2.19 to 2.60 Å, where Y had 8 O at 2.30 to 2.44 Å.", "The defect's own relaxation in HSE06 gained 0.69 eV at +3, 0.06 eV at +2, 0.03 eV at +1, 0.01 eV at 0, 0.00 eV at −1, 0.10 eV at −2 and 3.04 eV at −3.", "At a charge of −1 the defect can capture a hole from the valence-band top, which frees 3.84 eV. The atoms then move, by 4.3 amu^½ Å in mass-weighted distance, and give 1.64 eV to phonons, so the emission peaks at 2.20 eV. Of that relaxation, 0.43 eV is the correction for the cell's size, mostly for the ions' polarisation beyond it. The motion and its forces are only those within the cell. Any error in HSE06's gap passes into these energies. So this capture's relaxation probably includes a step from one well to another, which one pair of parabolas doesn't describe, and no phonon energy, Huang–Rhys factor, barrier or width is given. This isn't the light of a transition within Cr's own d or f shells, which wasn't calculated. This hybrid's light, as it's calculated here, wasn't checked against measurement.", "At a charge of +1, −1 and −3 at least one starting structure didn't settle, or moved atoms too far out for this cell, and is left out. Where Cr has a partly filled d or f shell, its levels are less sure, since its starting structures and spins come mostly from semilocal functionals, and a hybrid too can misplace such a shell.", "In the study in r²SCAN, the last hole at a charge of +2 is bound hardly more deeply, if at all, than one that traps itself in the perfect crystal, which gains 0.66 eV with its self-interaction avoided. So it may belong or pass to the host, and that charge may not be stable. HSE06 often makes so wide a gap too narrow, by a few tenths of an eV or, in the widest, by over 2 eV, so levels may lie further from one edge or both than is given, and one just inside the true gap may be missed.", "The search can miss holes that are trapped on separate anions, and the hybrid was given a further start for them only where its notes say so, on one choice of atoms. So a state with several holes may lie lower than any here, by some tenths of an eV or more, which would move or add levels on the valence band's side."], "on DD-RSH-CAM": ["Our DFT code then relaxed the perfect cell and twelve of the defect's structures in DD-RSH-CAM, on the same lattice. The perfect cell's atoms moved by up to 0.02 Å, which gained 0.08 eV, and the defect's structures were given the same moves beforehand. The valence-band top and the gap of 8.08 eV are DD-RSH-CAM's by our DFT code for the crystal's own cell, whose atoms were relaxed likewise, but on a k-mesh and with its symmetry kept. That widened the gap by 0.01 eV. DD-RSH-CAM's share of exact exchange falls from 100% at short range to 29% at long range, which is the inverse of the crystal's electronic permittivity, and is half way between at 0.3 Å.", "At each structure's end our DFT code searched for a lower electronic state, with the net spin free. The atoms were held in that search, so it can miss a state that is lower only once they have moved. At a charge of −3 the state that counts is that search's, with four unpaired electrons, and lies 4.15 eV below the state with no net spin from which the search began, which is part of its gain on relaxing.", "At a charge of +3 the defect was also relaxed from the structure and spin that it has in HSE06, which gave no clearly lower state that it holds tightly. At a charge of +2 the defect was also relaxed from the structure and spin that it has in HSE06, which gave no clearly lower state that it holds tightly. Last, this hybrid relaxed the defect straight from each supplied structure. At +3 that gave the state that counts, whose gain on relaxing is from there.", "With r²SCAN, VASP also relaxed the states that are stable or nearly so in a larger supercell, of 160 atoms whose images lie 12.0 Å apart, and corrected them likewise. That changed their energies by −0.16 eV at +3, −0.17 eV at +2, −0.04 eV at +1, −0.01 eV at 0 and 0.00 eV at −1. One more state was run in that cell, but at a charge of −2, not every run there finished and came to rest, so its energy is less sure. DD-RSH-CAM wasn't run in that cell, and its energies at those charges are given the same changes. A still larger cell might move a level by up to as much again, either way. Any other charge takes the change of the nearest one that was repeated.", "As the Fermi level rises through the gap, the defect's charge goes from +3 to 0, then −1, then −2, then −3. (+3/0) lies 1.67 eV above the valence-band top and 6.41 eV below the conduction-band bottom. It takes more than one electron at once (negative U), and there the charge +2 lies 0.06 eV higher and +1 lies 0.27 eV higher. (0/−1) lies 4.73 eV above the valence-band top and 3.35 eV below the conduction-band bottom. (−1/−2) lies 7.94 eV above the valence-band top and 0.14 eV below the conduction-band bottom. (−2/−3) lies 8.04 eV above the valence-band top and 0.04 eV below the conduction-band bottom.", "Counting from the valence-band top, the study from r²SCAN's energies, in HSE06's gap of 6.3 eV, has (+3/+2) at 0.15 eV; (+2/+1) at 0.57 eV; (+1/0) at 1.70 eV; (0/−1) at 4.26 eV. That puts (+3/+2) 6.11 eV, (+2/+1) 5.69 eV, (+1/0) 4.55 eV and (0/−1) 1.99 eV below HSE06's conduction-band bottom. Not all of that study's levels are settled.", "At a charge of +3, with two unpaired electrons and 48% of the atoms' spin on one Cr, it has 5 O at 1.90 to 2.10 Å, where Y had 8 O at 2.30 to 2.46 Å (of which 3 O are now 2.85 to 3.31 Å away), and lies 0.7 Å off the site. At a charge of 0, with three unpaired electrons and 95% of the atoms' spin on one Cr, it has 6 O at 1.97 to 2.32 Å, where Y had 8 O at 2.30 to 2.46 Å (of which 2 O are now 3.13 Å away), and lies 0.6 Å off the site. At a charge of −1, with four unpaired electrons and 93% of the atoms' spin on one Cr, it has 8 O at 2.20 to 2.62 Å, where Y had 8 O at 2.30 to 2.46 Å. At a charge of −2, with five unpaired electrons and 90% of the atoms' spin on one Cr, it has 8 O at 2.40 to 2.64 Å, where Y had 8 O at 2.30 to 2.46 Å. At a charge of −3, with four unpaired electrons and 77% of the atoms' spin on one Cr, it has 8 O at 2.35 to 2.74 Å, where Y had 8 O at 2.30 to 2.46 Å.", "The defect's own relaxation in DD-RSH-CAM gained 0.00 eV at +3, 1.07 eV at +2, 0.13 eV at +1, 0.04 eV at 0, 0.01 eV at −1, 0.16 eV at −2 and 4.48 eV at −3.", "At a charge of −1 the defect can capture a hole from the valence-band top, which frees 4.73 eV. The atoms then move, by 4.6 amu^½ Å in mass-weighted distance, and give 1.89 eV to phonons, so the emission peaks at 2.84 eV. Of that relaxation, 0.44 eV is the correction for the cell's size, mostly for the ions' polarisation beyond it. The motion and its forces are only those within the cell. Any error in DD-RSH-CAM's gap passes into these energies. So this capture's relaxation probably includes a step from one well to another, which one pair of parabolas doesn't describe, and no phonon energy, Huang–Rhys factor, barrier or width is given. This isn't the light of a transition within Cr's own d or f shells, which wasn't calculated. This hybrid's light, as it's calculated here, wasn't checked against measurement.", "At a charge of +1, −1 and −3 at least one starting structure didn't settle, or moved atoms too far out for this cell, and is left out. Where Cr has a partly filled d or f shell, its levels are less sure, since its starting structures and spins come mostly from semilocal functionals, and a hybrid too can misplace such a shell. That near the conduction-band bottom, and at so high a charge, (−1/−2) and (−2/−3) may not lie in the gap at all, given the error of the correction for the cell's size.", "The charge −2 is stable by only 0.05 eV, which is within this method's error, so it may not be stable at all. In the study in r²SCAN, the last hole at a charge of +3 is bound hardly more deeply, if at all, than one that traps itself in the perfect crystal, which gains 0.66 eV with its self-interaction avoided. So it may belong or pass to the host, and that charge may not be stable. In the study in r²SCAN, the last electron at a charge of −2 and −3 is bound hardly more deeply, if at all, than one that traps itself in the perfect crystal, which gains perhaps 0.25 eV with its self-interaction avoided. So it may belong or pass to the host, and those charges may not be stable. In our tests on oxides of Zn, Cd or main-group metals, DD-RSH-CAM's gap was usually wider than the measured one, in nine of them by 0.7 eV on average. So this gap may be too wide, and levels may lie nearer one edge or both than is given.", "The search can miss holes that are trapped on separate anions, and the hybrid was given a further start for them only where its notes say so, on one choice of atoms. So a state with several holes may lie lower than any here, by some tenths of an eV or more, which would move or add levels on the valence band's side."]}, "run_times": ["HSE06 single point, with a search for lower states, in our DFT code, 2 runs (80 atoms): 205 to 998 s each on 8 vCPUs (AMD EPYC, Intel Xeon).", "HSE06 relaxation, with a search for lower states, in our DFT code, 15 runs (80 atoms): 130 to 3,918 s each on 8 vCPUs (AMD EPYC, Intel Xeon).", "HSE06 band edges of the host in our DFT code (80 atoms): 66 s on 16 vCPUs (AMD EPYC).", "HSE06 relaxation of the host's own cell in our DFT code (80 atoms): 94 s on 8 vCPUs (AMD EPYC).", "HSE06 band edges of the host in our DFT code (80 atoms): 434 s on 8 vCPUs (Intel Xeon).", "DD-RSH-CAM single point, with a search for lower states, in our DFT code, 2 runs (80 atoms): 325 to 2,772 s each on 8 vCPUs (AMD EPYC, Intel Xeon).", "DD-RSH-CAM relaxation, with a search for lower states, in our DFT code, 14 runs (80 atoms): 237 to 8,447 s each on 8 vCPUs (AMD EPYC, Intel Xeon).", "DD-RSH-CAM band edges of the host in our DFT code (80 atoms): 80 s on 16 vCPUs (AMD EPYC).", "DD-RSH-CAM relaxation of the host's own cell in our DFT code (80 atoms): 570 s on 8 vCPUs (Intel Xeon).", "DD-RSH-CAM band edges of the host in our DFT code (80 atoms): 540 s on 8 vCPUs (Intel Xeon).", "HSE06 single point of a reference in our DFT code, 2 runs (2 atoms): 29 to 32 s each on 8 vCPUs (AMD EPYC).", "r²SCAN single point, with a search for lower states, in our DFT code, 6 runs (80 atoms): 48 to 303 s each on 8 vCPUs (AMD EPYC, Intel Xeon).", "r²SCAN single point of a reference in our DFT code, 2 runs (2 atoms): 8 to 11 s each on 8 vCPUs (AMD EPYC, Intel Xeon)."]}